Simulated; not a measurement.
{"formula": "La3(SeO3)4F", "space_group": "P6_3mc", "property": "large polarons", "method": {"name": "r²SCAN, by Fröhlich's model and Feynman's solution of it, from the band masses, the Born charges and the vibrations at Γ", "program": "dft", "known_error": "In our tests on six simple semiconductors and halides, the electrons' coupling lay within 20% of the value that follows from measurements in five (listed by Devreese, arXiv:cond-mat/0004497) and was half of it in CuCl (whose measured phonon we took from memory), and holes, edges of d or f bands and compounds of Pb, Bi or Po weren't tested."}, "notes": ["Spin–orbit coupling is left out. Where an edge is made of the levels of Se, other than s levels, it can change that carrier's mass severalfold, and the other values change with the mass.", "Masses are in electron masses, at the polar phonons' energy from each band edge, and α is the Fröhlich coupling. The model leaves out short-range forces, which can trap a carrier whatever its α.", "Here k is in the reciprocal vectors of the cell that is given.", "The remaining notes are on the crystal's structure and ground state.", "The gap in r²SCAN is typically 20 to 30% too narrow, by our tests."], "caution": "Some of these results are doubtful; see the notes after them.", "values": {"electron_frohlich_coupling": null, "electron_polaron_binding_meV": null, "electron_polaron_mass_m_e": null, "hole_frohlich_coupling": null, "hole_polaron_binding_meV": null, "hole_polaron_mass_m_e": null, "mean_longitudinal_polar_phonon_meV": null}, "structure": {"cell": {"a": 10.752, "c": 7.313}, "sites": [["La", "6c", 0.4638, 0.5362, 0], ["Se", "2b", "1/3", "2/3", 0.4265], ["Se", "6c", 0.1567, 0.8433, 0.7675], ["O", "6c", 0.1818, 0.8182, 0.9912], ["O", "6c", 0.4157, 0.5843, 0.3222], ["O", "12d", 0.0841, 0.414, 0.6974], ["F", "2b", "1/3", "2/3", 0.9572]], "relaxed_in": "r²SCAN", "starting_structure": "a guess, made by putting other elements into another crystal's structure, and relaxing or resizing it with learned potentials"}, "ground_state": {"method": "r²SCAN", "program": "dft", "energy_above_hull_meV_per_atom": 0, "magnetic_order": "none"}, "notes_on_the_results": {"notes": ["A vibration at Γ is too near zero to tell whether the crystal would distort. It lies at 14i cm⁻¹, and its kinetic energy is 39% La, 37% Se and 24% O.", "ε∞ is 2.96. What follows is for the undistorted crystal, and leaves out any vibration that stays imaginary with the long wave's own field. By the others, 1/ε∞ − 1/ε₀, as a mean over directions, is 0.210. The longitudinal polar modes that screen most lie between 28 and 101 meV. One mean stands for them only roughly. Of all this, only ε∞ counts as a value.", "Electrons, at A: the conductivity mass is 1.8, and α uses ⟨√m⟩² = 1.9, over 2 bands. Summed over the polar modes, α is 4.90, and with a mean phonon of 50 meV the length √(ħ/2mω) is 6.4 Å. The polaron is bound by 264 meV, and its mass is 7.3. The bands' mixing, which is left out, would make the polaron heavier. None of these numbers for the electrons counts as a value, since the crystal may distort.", "Holes, at a point near k = (0.25, 0.08, 0): the conductivity mass is 1.7, and α uses ⟨√m⟩² = 18. Summed over the polar modes, α is 15.36, and with a mean phonon of 51 meV the length √(ħ/2mω) is 2.0 Å. The polaron is bound by 1410 meV, and its mass is 210. With the band's anisotropy, the coupling is taken to add to the polaron's mass as α = 10.26 would in a round band. By direction and band, the masses run from about 3.6 to 94 or more, so one mass stands for them only roughly. The polaron's binding and mass are unsure, since so strongly coupled a carrier may well trap itself and hop, which a large polaron's model doesn't describe. None of these numbers for the holes counts as a value, since the crystal may distort, and since in some directions their band turns back short of the energy at which its mass is fitted, which can make the conductivity mass several times too light."]}, "run_times": {"this_property": ["r²SCAN DFPT Γ-point phonons, permittivity and Born charges with their ground state (40 atoms, 36 k-points, further k-points of its own for the field's response): 2.9 min on 16 vCPUs (AMD EPYC).", "r²SCAN single point with band energies, 2 runs (40 atoms, 36 k-points): 41 s (bands at 42 k-points) and 96 s (bands at 197 k-points) on 16 vCPUs (AMD EPYC).", "r²SCAN single point with band energies (40 atoms, 36 k-points, bands at 1 k-point): 59 s on 4 vCPUs (Intel Xeon).", "Together these used 87 vCPU-minutes."]}}